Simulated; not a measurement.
{"material": "amorphous La₄₁Hf₃₆Ti₂₃ oxide", "family": "amorphous high-κ oxides", "design": {"base": "La", "second": "Ti", "second_percent": 23, "third": "Hf", "third_percent": 36, "fourth": null, "fourth_percent": 0, "nitrogen": 0}, "nominal_atomic_percent": {"Hf": 12.88, "La": 14.67, "O": 64.22, "Ti": 8.23}, "method": "One cell of this glass, which learned potentials quenched from the melt and DFT then relaxed. One cell's values scatter about the glass's. Springs kept the hot anions from pairing. So fast a quench leaves more disorder than a real glass has, and the composition may really crystallise or unmix. VASP then calculated the cells in r²SCAN+rVV10 at one k-point, without spin. A cell counts as relaxed if no force is over 0.15 eV/Å. A learned potential proposes how the ions follow a strain or a field, and directions in which it slides are pinned. That can leave one cell's modulus a fifth too high. The moduli are Voigt's averages, an upper bound. Neighbours are counted within 1.32 times the cation's usual distance to its three nearest anions, and their means are over the cations. The mean bond length averages each kind of bond's median. The formation energy is from the elements' crystals and molecules, whose runs had their own cutoff and k-meshes, with no correction. The electrons' responses are plain r²SCAN's. The spectrum is of independent electrons on a finer mesh, with the empty bands raised by HSE06's shift. Tauc's line is fitted where α is 30,000 to 200,000 per cm, and no gap is given where it ends well below the cells' lowest transitions. The index is at 633 nm, from ε∞ in a finite field, with that spectrum's dispersion.", "check_against_measurements": {"summary": "Against measurements on dense films and bulk glasses of oxides and oxynitrides, this method's mean error, and its root-mean-square error in a change, were: density 1% low and 5% (45 cases); Young's modulus 18% low and 21% (29 cases); index 1% high and 3% (34 cases); dielectric constant κ 3% low and 37% (76 cases); Tauc gap 13% low and 23% (31 cases, and 1 with no value). Over amorphous materials of all sorts, they were 1% high and 2% for 50 bond lengths, and 1% high and 13% for 53 coordination numbers. No formation energy or thermal conductivity was compared.", "properties": {"density": {"bar": "met", "least_change_taken_as_resolved": "12%"}, "Young's modulus": {"bar": "missed, with an error in a change of 21% (23% among films), against a bar of 11% and 64% for predicting no change", "least_change_taken_as_resolved": "26%"}, "refractive index": {"bar": "missed, with an error in a change of 4.1% among films, against a bar of 3.5% and 19% for predicting no change", "least_change_taken_as_resolved": "7%"}, "dielectric constant κ": {"bar": "missed, with an error in a change of 37% (45% among films), against a bar of 15% and 90% for predicting no change", "least_change_taken_as_resolved": "57%"}, "Tauc gap": {"bar": "missed, with an error in a change of 23%, against a bar of 9% and 39% for predicting no change", "least_change_taken_as_resolved": "26%"}, "mean bond length": {"bar": "missed, with an error in a change of 2.7% among films, against a bar of 2% and 22% for predicting no change", "least_change_taken_as_resolved": "4%"}, "mean coordination number": {"bar": "missed, with an error in a change of 13% (15% among films), against a bar of 10% and 69% for predicting no change", "least_change_taken_as_resolved": "17%"}}}, "known_limit": "In the comparison with measurements, five of nine films with much La or Zr had a calculated κ of 1.6 to 1.8 times the measured one, though two of LaLuO₃ had a third too little. So a rise in κ that comes from adding either may not be real.", "atoms_in_the_cell": {"Hf": 13, "La": 16, "O": 66, "Ti": 8}, "density_g_per_cm3": 6.751, "youngs_modulus_gpa": 103.112, "mean_coordination": 6.27, "mean_bond_length_angstrom": 2.262, "formation_energy_ev_per_atom": -3.691, "bulk_modulus_gpa": 104.212, "shear_modulus_gpa": 38.616, "failures": [], "structure_from_the_learned_potential": {"cubic_cell_side_angstrom": 11.388, "positions_angstrom": {"Hf": [[7.125, 11.018, 8.297], [3.678, 7.287, 4.239], [11.108, 2.464, 5.241], [9.856, 9.182, 1.308], [1.126, 0.352, 7.167], [1.761, 8.731, 7.141], [8.941, 5.087, 6.878], [8.491, 4.138, 3.303], [5.232, 1.384, 2.964], [6.275, 7.716, 6.232], [11.003, 3.606, 0.484], [5.279, 4.656, 3.107], [9.458, 7.439, 4.444]], "La": [[6.619, 9.606, 3.07], [7.057, 2.15, 5.749], [0.617, 6.782, 10.332], [9.67, 8.044, 8.157], [0.787, 6.059, 2.799], [3.88, 2.313, 8.298], [4.424, 10.894, 5.975], [3.293, 4.338, 0.103], [10.349, 11.17, 9.974], [1.873, 10.541, 2.991], [6.664, 6.681, 0.554], [3.717, 10.222, 10.156], [2.415, 2.859, 3.658], [7.042, 1.282, 11.196], [9.926, 0.942, 2.406], [1.068, 5.368, 6.718]], "O": [[0.112, 1.51, 8.604], [10.356, 5.414, 8.709], [0.646, 7.336, 8.005], [8.887, 10.573, 3.764], [3.286, 8.606, 8.399], [7.984, 8.428, 1.61], [5.875, 0.154, 1.617], [2.495, 0.934, 1.6], [0.486, 1.552, 3.584], [5.353, 5.657, 9.859], [6.712, 2.868, 3.191], [6.152, 0.362, 4.45], [5.519, 2.822, 10.041], [3.059, 9.554, 0.985], [5.696, 0.973, 7.312], [8.709, 9.875, 8.813], [5.849, 11.118, 9.899], [4.784, 5.502, 1.29], [4.918, 6.594, 7.359], [8.053, 4.339, 8.526], [9.898, 8.967, 5.858], [4.282, 3.072, 2.167], [3.594, 0.727, 4.0], [10.362, 5.527, 0.146], [10.489, 3.564, 6.961], [2.738, 5.933, 9.366], [5.337, 6.092, 4.89], [2.999, 0.192, 7.963], [4.393, 7.887, 10.808], [8.209, 0.986, 9.36], [0.645, 4.226, 4.63], [7.54, 7.984, 4.594], [7.091, 5.403, 2.58], [10.294, 6.354, 5.994], [10.829, 0.441, 5.861], [3.212, 5.401, 3.559], [9.747, 3.174, 10.205], [1.986, 10.275, 5.799], [9.271, 2.4, 4.376], [11.271, 10.483, 1.986], [8.99, 10.984, 0.618], [2.094, 6.586, 0.738], [7.46, 4.498, 10.987], [4.862, 8.787, 4.989], [4.9, 7.885, 2.42], [1.278, 3.992, 1.557], [4.858, 3.474, 4.925], [2.931, 2.155, 10.454], [2.221, 7.284, 5.709], [7.918, 4.417, 5.353], [9.772, 5.642, 3.484], [10.641, 8.689, 10.952], [7.879, 6.822, 7.091], [3.175, 4.354, 6.924], [1.517, 11.034, 10.538], [5.732, 3.844, 7.521], [0.371, 10.0, 8.007], [10.604, 8.037, 2.927], [9.488, 3.256, 1.755], [0.822, 3.959, 10.008], [6.191, 9.413, 7.26], [11.301, 1.594, 0.335], [2.319, 8.011, 2.957], [1.569, 2.065, 6.177], [8.386, 6.854, 10.069], [8.137, 0.081, 6.475]], "Ti": [[6.39, 4.249, 9.407], [1.717, 1.162, 0.033], [3.462, 7.864, 1.223], [4.137, 6.934, 9.098], [10.943, 3.261, 8.9], [9.007, 5.211, 10.134], [4.772, 4.787, 6.296], [9.419, 10.684, 5.49]]}}, "structure_relaxed_by_dft": {"cubic_cell_side_angstrom": 11.374, "positions_angstrom": {"Hf": [[7.123, 11.005, 8.293], [3.676, 7.275, 4.225], [11.085, 2.464, 5.231], [9.847, 9.157, 1.286], [1.129, 0.347, 7.14], [1.743, 8.711, 7.123], [8.933, 5.089, 6.867], [8.48, 4.127, 3.292], [5.225, 1.385, 2.963], [6.26, 7.705, 6.224], [10.98, 3.589, 0.478], [5.283, 4.654, 3.1], [9.434, 7.433, 4.43]], "La": [[6.611, 9.596, 3.059], [7.043, 2.152, 5.739], [0.617, 6.74, 10.316], [9.651, 8.038, 8.146], [0.775, 6.047, 2.806], [3.87, 2.309, 8.281], [4.431, 10.877, 5.975], [3.299, 4.33, 0.104], [10.37, 11.141, 9.956], [1.866, 10.539, 3.015], [6.644, 6.687, 0.55], [3.737, 10.218, 10.135], [2.424, 2.866, 3.684], [7.067, 1.292, 11.184], [9.925, 0.926, 2.402], [1.058, 5.354, 6.715]], "O": [[0.117, 1.509, 8.584], [10.328, 5.418, 8.689], [0.636, 7.327, 8.003], [8.867, 10.567, 3.767], [3.266, 8.593, 8.38], [7.978, 8.406, 1.608], [5.904, 0.163, 1.623], [2.52, 0.935, 1.611], [0.49, 1.545, 3.581], [5.371, 5.673, 9.837], [6.7, 2.868, 3.184], [6.149, 0.35, 4.44], [5.488, 2.831, 10.047], [3.078, 9.579, 0.996], [5.69, 0.981, 7.322], [8.697, 9.866, 8.824], [5.858, 11.104, 9.905], [4.784, 5.493, 1.296], [4.897, 6.585, 7.337], [8.039, 4.337, 8.516], [9.884, 8.956, 5.843], [4.276, 3.066, 2.162], [3.596, 0.723, 4.015], [10.335, 5.509, 0.151], [10.461, 3.556, 6.946], [2.746, 5.914, 9.363], [5.333, 6.076, 4.874], [2.998, 0.186, 7.958], [4.377, 7.883, 10.794], [8.212, 0.999, 9.335], [0.634, 4.224, 4.621], [7.523, 7.981, 4.594], [7.089, 5.4, 2.574], [10.283, 6.346, 5.968], [10.817, 0.439, 5.844], [3.197, 5.393, 3.557], [9.726, 3.161, 10.193], [1.978, 10.264, 5.781], [9.252, 2.386, 4.369], [11.265, 10.451, 1.974], [8.983, 10.957, 0.616], [2.085, 6.603, 0.733], [7.455, 4.486, 10.989], [4.851, 8.774, 4.99], [4.893, 7.874, 2.42], [1.27, 3.994, 1.541], [4.849, 3.459, 4.92], [2.907, 2.154, 10.437], [2.213, 7.262, 5.701], [7.916, 4.411, 5.34], [9.761, 5.628, 3.472], [10.647, 8.666, 10.919], [7.865, 6.815, 7.077], [3.16, 4.329, 6.917], [1.534, 11.006, 10.525], [5.73, 3.84, 7.51], [0.353, 9.995, 7.986], [10.589, 8.028, 2.92], [9.462, 3.224, 1.742], [0.812, 3.963, 9.99], [6.185, 9.398, 7.27], [11.294, 1.581, 0.322], [2.312, 8.018, 2.958], [1.564, 2.08, 6.184], [8.355, 6.854, 10.05], [8.131, 0.094, 6.483]], "Ti": [[6.388, 4.242, 9.408], [1.725, 1.149, 0.047], [3.441, 7.882, 1.229], [4.136, 6.93, 9.092], [10.919, 3.25, 8.883], [8.986, 5.217, 10.122], [4.758, 4.779, 6.292], [9.404, 10.675, 5.492]]}}, "run_times": ["melt and quench on the learned potential PET-MAD-S 1.6 (with VASP's single points, to correct its pressure), 6 runs (98 to 103 atoms): 8,024 to 16,709 s each on 4 vCPUs (AMD EPYC).", "r²SCAN+rVV10 relaxation in VASP, 6 runs (98 to 103 atoms): 367 to 2,422 s each on 16 vCPUs (AMD EPYC, Intel Xeon).", "r²SCAN response to a field in VASP, 4 runs (98 to 103 atoms): 1,535 to 4,609 s each on 16 vCPUs (AMD EPYC, Intel Xeon).", "r²SCAN+rVV10 force constants in VASP, 4 runs (98 to 103 atoms): 903 to 1,500 s each on 16 vCPUs (AMD EPYC, Intel Xeon).", "r²SCAN+rVV10 elastic constants in VASP, 6 runs (98 to 103 atoms): 2,072 to 3,828 s each on 16 vCPUs (AMD EPYC).", "HSE06 levels in VASP, 4 runs (98 to 103 atoms): 394 to 582 s each on 16 vCPUs (AMD EPYC, Intel Xeon).", "r²SCAN optical spectrum in VASP, 4 runs (98 to 103 atoms): 975 to 1,465 s each on 16 vCPUs (AMD EPYC, Intel Xeon)."]}